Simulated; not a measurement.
{"formula": "NaInTe2", "space_group": "I4/mcm", "property": "relaxed structure and ground state", "method": {"name": "PBE+D3", "program": "dft", "in_general": "The crystal is relaxed with density functional theory in a plane-wave PAW code, using PBE+D3, with spin. That is PBE, a GGA functional, with the D3(BJ) correction for dispersion forces. DFT starts from a learned potential's guess (PET-MAD or PET-OMat) where that lies near the starting structure, and from the starting structure too where the guess goes far. A few collinear magnetic orders are tried wherever a moment survives, and the relaxation keeps the starting symmetry unless such an order lowers it. All this is at 0 K, for perfectly ordered crystals, without zero-point energy, spin–orbit coupling or a Hubbard U.", "caveats": ["Spin–orbit coupling, which is left out, may narrow or close this gap. In our tests on 257 tellurides, pooled over methods from PBE and r²SCAN to hybrids and G₀W₀, it took 0.2 eV off the gap in the median, and up to 0.6."]}, "structure": {"cell": {"a": 8.163, "c": 7.144}, "sites": [["Na", "4a", 0, 0, 0.25], ["In", "4b", 0, 0.5, 0.25], ["Te", "8h", 0.1907, 0.6907, 0]], "relaxed_in": "PBE+D3", "starting_structure": "a measured one from the Crystallography Open Database", "before_relaxation": {"space_group": "I4/mcm", "cell": {"a": 8.33, "c": 7.27}, "sites": [["Na", "4a", 0, 0, 0.25], ["In", "4b", 0, 0.5, 0.25], ["Te", "8h", 0.18, 0.68, 0]]}}, "values": {"volume_Å3_per_atom": 29.75, "density_g_per_cm3": 5.48, "formation_energy_eV_per_atom": -0.572, "band_gap_eV": 0.52, "least_direct_gap_eV": 0.69, "magnetic_order": "none"}, "measured": ["Measured at an unlisted temperature: a = 8.330 Å and c = 7.270 Å (Zeitschrift für Naturforschung B 27, 1308, 1972; COD 7222839). The relaxed volume is 5.6% smaller. In the measured cell, the relaxed fractional coordinates put every atom within 0.13 Å of its measured place."], "notes_on_the_results": {"notes": ["Relaxed NaInTe₂: space group I4/mcm, 8 atoms in the primitive cell, 29.75 Å³ per atom, 5.48 g/cm³", "Neighbours: Na has 8 Te at 3.46 Å. In has 4 Te at 2.83 Å [InTe₄ tetrahedron, angles 102 to 113°]. Te has 2 In at 2.83 Å (78° apart) and 4 Na at 3.46 Å. The shortest Na–Na distance is 3.57 Å and In–In 3.57 Å.", "Formation energy: −0.572 eV per atom, from bcc Na (space group Im-3m), fcc In (space group Fm-3m, not its usual form) and trigonal Te (space group P3_121).", "Magnetism: no moments survive from a start with parallel spins.", "Band gap (PBE+D3): 0.52 eV, indirect, from a point near k = (0.18, 0.18, 0) to the zone-boundary point k = (1, 0, 0). The least direct gap is 0.69 eV, at the zone-boundary point k = (1, 0, 0). Spin–orbit coupling, which is left out, may narrow or close this gap. In our tests on 257 tellurides, pooled over methods from PBE and r²SCAN to hybrids and G₀W₀, it took 0.2 eV off the gap in the median, and up to 0.6. Here k is in the reciprocal axes of the conventional cell."]}, "run_times": {"this_calculation": ["PBE+D3 single point, 2 runs (8 atoms): 5 s (192 k-points) and 8 s (32 k-points, spin-polarised) on 4 vCPUs (AMD EPYC).", "PBE+D3 relaxation (8 atoms, 72 k-points, 6 steps): 9 s on 4 vCPUs (AMD EPYC).", "PBE+D3 single point with band energies, 3 runs (8 atoms, 5×5×5 k-mesh): from 4 s (bands at 8 k-points) to 7 s (bands at 59 k-points) on 4 vCPUs (AMD EPYC), summing to 16 s.", "s-dftd3, D3 dispersion energies at several volumes (8 atoms): 1 s on 4 vCPUs (Intel Xeon).", "Together these used 2.6 vCPU-minutes."]}}